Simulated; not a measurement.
{"formula": "Bi3O4Cl", "space_group": "C2/c", "property": "relaxed structure and ground state", "method": {"name": "vdW-DF3-opt2", "program": "VASP 6.6.1", "in_general": "The crystal is relaxed with density functional theory in VASP, a plane-wave PAW code, using vdW-DF3-opt2, a nonlocal van der Waals functional, with spin. DFT starts from a learned potential's guess (PET-MAD or PET-OMat) where that lies near the starting structure, and from the starting structure too where the guess goes far. A few collinear magnetic orders are tried wherever a moment survives, and the relaxation keeps the starting symmetry unless such an order lowers it. All this is at 0 K, for perfectly ordered crystals, without zero-point energy, spin–orbit coupling or a Hubbard U. VASP gives the energies, forces and stresses, and our own optimiser moves the atoms and the cell, with the stress corrected for the finite cutoff.", "caveats": ["Spin–orbit coupling, which is left out, may narrow this gap. In our tests on 266 insulators with bismuth, pooled over methods from PBE and r²SCAN to hybrids and G₀W₀, it took 0.45 eV off the gap in the median, and up to 1.7."]}, "structure": {"cell": {"a": 19.257, "b": 5.683, "c": 5.691, "beta": 107.11}, "sites": [["Bi", "4e", 0, 0.718, 0.25], ["Bi", "8f", 0.146, 0.2148, 0.4325], ["O", "8f", 0.0693, 0.4462, 0.5066], ["O", "8f", 0.09, 0.0333, 0.1012], ["Cl", "4c", 0.25, 0.25, 0]], "relaxed_in": "vdW-DF3-opt2", "starting_structure": "a measured one from the Crystallography Open Database", "before_relaxation": {"space_group": "C2/c", "cell": {"a": 19.281, "b": 5.648, "c": 5.695, "beta": 105.65}, "sites": [["Bi", "4e", 0, 0.7075, 0.25], ["Bi", "8f", 0.1466, 0.2078, 0.4332], ["O", "8f", 0.0651, 0.4337, 0.4794], ["O", "8f", 0.0931, 0.0381, 0.1074], ["Cl", "4c", 0.25, 0.25, 0]]}}, "values": {"volume_Å3_per_atom": 18.6, "density_g_per_cm3": 8.11, "formation_energy_eV_per_atom": -1.385, "band_gap_eV": 2.24, "least_direct_gap_eV": 2.35, "magnetic_order": "none"}, "measured": ["Measured at an unlisted temperature: a = 19.281 Å, b = 5.648 Å, c = 5.695 Å and β = 105.65° (Zeitschrift für Kristallographie - New Crystal Structures 213, 695, 1998; COD 8101670). The relaxed volume is 0.3% smaller. In the measured cell, the relaxed fractional coordinates put every atom within 0.17 Å of its measured place."], "notes_on_the_results": {"notes": ["Relaxed Bi₃O₄Cl: space group C2/c, 16 atoms in the primitive cell, 18.60 Å³ per atom, 8.11 g/cm³", "Neighbours: Bi1 has 8 O at 2.27 to 2.79 Å. Bi2 has 3 O (1 at 2.11, 1 at 2.14 and 1 at 2.16 Å) and 4 Cl (2 at 3.27, 1 at 3.60 and 1 at 3.61 Å) [distorted BiO₃ trigonal pyramid; 1 more O at 3.11 Å]. O1 has 3 Bi (1 at 2.11, 1 at 2.27 and 1 at 2.38 Å). O2 has 4 Bi (2 at 2.14 to 2.16 and 2 at 2.64 to 2.79 Å, the nearest two 121° apart). Cl has 8 Bi (4 at 3.27, 2 at 3.60 and 2 at 3.61 Å). The shortest Bi–Bi distance is 3.75 Å.", "Formation energy: −1.385 eV per atom, from rhombohedral Bi (space group R-3m), O₂ molecules and Cl₂ molecules.", "Magnetism: no moments survive from a start with parallel spins.", "Band gap (vdW-DF3-opt2): 2.24 eV, indirect, from the zone-boundary point k = (0.5, 0.5, 0) to the zone-boundary point k = (1, 0, 0). The least direct gap is 2.35 eV, at the zone-boundary point k = (1, 0, 0). Spin–orbit coupling, which is left out, may narrow this gap. In our tests on 266 insulators with bismuth, pooled over methods from PBE and r²SCAN to hybrids and G₀W₀, it took 0.45 eV off the gap in the median, and up to 1.7. Here k is in the reciprocal axes of the conventional cell."]}, "run_times": {"this_calculation": ["VASP, vdW-DF3-opt2 single point (16 atoms, 20 k-points, spin-polarised, light settings): 1.9 min on 32 vCPUs (AMD EPYC).", "The learned potential PET-OMat, finite-difference Hessian to precondition DFT's relaxation, 2 runs (16 atoms): 9 to 11 s each on 4 vCPUs (Intel Xeon).", "VASP, vdW-DF3-opt2 relaxation, 2 runs (16 atoms): 5.3 min (20 k-points, 7 steps) and 6.7 min (64 k-points, 4 steps) on 32 vCPUs.", "VASP, vdW-DF3-opt2 single point with band energies (16 atoms, 32 k-points, bands at 112 k-points): 4.3 min on 32 vCPUs (Intel Xeon).", "Together these used 9.7 vCPU-hours."]}}